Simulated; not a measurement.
{"material": "LiRhAl2", "space_group": "Fm-3m (225)", "method": "Plane-wave PAW DFT in our DFT code, on a perfect, fully ordered crystal, which may really be disordered, or stable only at another pressure or temperature. The main method, r²SCAN, relaxed it at 0 K within its space group, and searched its primitive cell for a lower electronic or magnetic state. Its Fermi surface is in r²SCAN, PBEsol, LAK (the meta-GGA of Lebeda, Aschebrock and Kümmel), HSE06 and r²SCAN with spin–orbit coupling, all from that structure and any moments, with no further search. Spin–orbit coupling is left out unless it's named. The interpolated bands were cut into sheets at a row of energies, for a thermal mean at 295 K, and Chambers's formula was summed over the electrons' semiclassical orbits on them, without magnetic breakdown. Except in any section on phonons, the scattering isn't calculated. Every state is assumed to have either the same mean free path λ or the same relaxation time, whose size then cancels from the weak-field Hall coefficient.", "definitions": "The Hall tensor R is that of E = (R B) × J, and is negative for electrons. Its mean is a third of its trace. The Hall density is 1/|eR|, from that mean, and counts the carriers only for a single round pocket. ρλ is the resistivity times an equal path, and its mean is that of the mean conductivity. The Hall mobility is the size of the mean R over the mean resistivity, so in an anisotropic metal it mixes directions. It's left out where the anisotropy is extreme, or puts it above the mobility for every choice of axes. The ballistic conductance is per area of the named plane. x lies along a, y in the plane of a and b, and z at right angles to both.", "tests": "Our tests, as shares of a Hall tensor's largest component (or of 0.5e-10 m³/C, if that is more), for assumed scattering: in the main method, finer meshes and sheets moved about 4,000 metals' tensors at 0 K by a median 0.3%, about one in 100 by over 10%, and the worst by 56%. Our own sum over the triangles stands in for the orbits where the usual sheets failed, where ρλ differs over tenfold between directions, or where the tensors at 0 and 295 K lie very far apart. In PBEsol, VASP with BoltzTraP2 repeated 131 cells of up to 8 atoms within a median 2.5% for equal paths and 5% for equal times, though a tenth were over about 20% off, and the worst 73%. The finer settings moved the mean transverse magnetoresistance at 100 T nm by a median 0.3% of itself and up to 20%, where it's over 0.001%. HSE06's k-mesh is twice as coarse as the others', and neither it nor the phonons' meshes were tested.", "lab_check": "Our Hall coefficients missed their lab check, which was fixed beforehand for equal paths. In 15 nonmagnetic compounds at room temperature, two of them silicides and none an aluminide, the main method's differed from the measured ones by a median 59%, with one sign wrong, and 5 of 14 elements' signs were wrong too. For equal times the compounds' differed by 57%, with no sign wrong. With the phonons' own scattering they differed by 39%, with no sign wrong, in the 14 that gave a value. Most of the measurements are of films or were read off figures, and three doubtful ones were left out. Other studies of three of our worst misses, which we looked for only afterwards, differ from those used by up to tenfold and lie nearer to ours, so these figures may overstate our errors up to twofold.", "series": ["Crystals in Fm-3m with 2 Al, 1 Li and 1 X in the primitive cell: Hall coefficients", "Crystals in Fm-3m with 1 Li, 1 Rh and 2 X in the primitive cell: Hall coefficients"], "doubts": ["Some of these results are doubtful; see the notes after them."], "with_the_phonons'_scattering": {"method": "The linearised Boltzmann equation was solved at 295 K, at each functional's own 0 K lattice and without spin–orbit coupling, with harmonic phonons and their couplings from density-functional perturbation theory. It leaves out thermal expansion, anharmonicity, defects and all other scattering. The mean free path is ρλ over the resistivity, averaged over three axes.", "by_method": {"r²SCAN": {"Hall_coefficient_1e-10_m3_C": 0.695, "resistivity_uohm_cm": 8.57, "mean_free_path_nm": 9.77, "Hall_mobility_cm2_V_s": 8.1, "cell_lengths_A": [5.995, 5.995, 5.995]}, "PBEsol": {"Hall_coefficient_1e-10_m3_C": 0.66, "resistivity_uohm_cm": 8.31, "mean_free_path_nm": 10.0, "Hall_mobility_cm2_V_s": 7.9, "cell_lengths_A": [5.981, 5.981, 5.981]}, "RPBE": {"Hall_coefficient_1e-10_m3_C": 0.711, "resistivity_uohm_cm": 9.25, "mean_free_path_nm": 9.27, "Hall_mobility_cm2_V_s": 7.7, "cell_lengths_A": [6.078, 6.078, 6.078]}}, "the_resistivity's_lab_check": "This method missed its lab check. At room temperature the main method differed from the measured phonon-limited resistivities of 10 compounds by a factor of 1.6 on average (7 too low). Studies of one compound can differ by 70%. It differed from 16 less certain values, most of which include defects' resistance, by a factor of 1.9 on average (15 too low)."}, "Hall_coefficient_at_295_K_for_assumed_scattering_1e-10_m3_C": {"r²SCAN": {"equal_mean_free_paths": 0.588, "equal_relaxation_times": 0.715}, "PBEsol": {"equal_mean_free_paths": 0.577, "equal_relaxation_times": 0.698}, "LAK": {"equal_mean_free_paths": 0.594, "equal_relaxation_times": 0.714}, "HSE06": {"equal_mean_free_paths": 0.607, "equal_relaxation_times": 0.703}, "r²SCAN with spin–orbit coupling": {"equal_mean_free_paths": 0.591, "equal_relaxation_times": 0.713}}, "its_mean_for_equal_paths": {"sign": "All 5 methods with a value have it positive, though they share that assumption.", "range_across_methods_1e-10_m3_C": 0.03, "as_percent_of_their_mean_size": 5.1}, "from_that_mean": {"r²SCAN": {"sign": "as of holes", "Hall_density_1e22_per_cm3": 10.6, "Hall_density_per_atom": 1.43, "Hall_mobility_for_each_nm_of_path_cm2_V_s": 0.703}, "PBEsol": {"sign": "as of holes", "Hall_density_1e22_per_cm3": 10.8, "Hall_density_per_atom": 1.46, "Hall_mobility_for_each_nm_of_path_cm2_V_s": 0.69}, "LAK": {"sign": "as of holes", "Hall_density_1e22_per_cm3": 10.5, "Hall_density_per_atom": 1.41, "Hall_mobility_for_each_nm_of_path_cm2_V_s": 0.709}, "HSE06": {"sign": "as of holes", "Hall_density_1e22_per_cm3": 10.3, "Hall_density_per_atom": 1.39, "Hall_mobility_for_each_nm_of_path_cm2_V_s": 0.727}, "r²SCAN with spin–orbit coupling": {"sign": "as of holes", "Hall_density_1e22_per_cm3": 10.6, "Hall_density_per_atom": 1.42, "Hall_mobility_for_each_nm_of_path_cm2_V_s": 0.701}}, "by_band_in_r²SCAN_for_equal_paths": {"about": "The bands near the Fermi level, upwards in energy, but for those with next to no part. Two that a screw axis sticks together on a face of the zone count as one.", "bands": [{"percent_of_the_conductivity": 14.2, "part_of_the_mean_Hall_coefficient_1e-10_m3_C": 0.41}, {"percent_of_the_conductivity": 41.2, "part_of_the_mean_Hall_coefficient_1e-10_m3_C": 0.457}, {"percent_of_the_conductivity": 44.6, "part_of_the_mean_Hall_coefficient_1e-10_m3_C": -0.279}]}, "magnetoresistance": {"about": "The rise of the resistivity in a field, in % and to no finer than 0.001, for equal paths. It depends only on the field times the path. A mean is over fields and currents along x, y and z. These values have no lab check.", "transverse_mean": {"r²SCAN": {"100 T nm": 0.37, "1000 T nm": 15.0}, "PBEsol": {"100 T nm": 0.38, "1000 T nm": 15.0}, "LAK": {"100 T nm": 0.37, "1000 T nm": 15.0}, "HSE06": {"100 T nm": 0.37, "1000 T nm": 14.0}, "r²SCAN with spin–orbit coupling": {"100 T nm": 0.32, "1000 T nm": 14.0}}, "longitudinal_mean": {"r²SCAN": {"100 T nm": 0.23, "1000 T nm": 9.6}, "PBEsol": {"100 T nm": 0.24, "1000 T nm": 9.7}, "LAK": {"100 T nm": 0.23, "1000 T nm": 9.6}, "HSE06": {"100 T nm": 0.22, "1000 T nm": 9.3}, "r²SCAN with spin–orbit coupling": {"100 T nm": 0.21, "1000 T nm": 9.5}}}, "Fermi_surface": {"r²SCAN": {"rho_lambda_1e-16_ohm_m2": 8.37, "mean_speed_1e5_m_s": 9.22, "ballistic_conductance_1e15_S_m2": {"(001)": 0.899, "(110)": 0.886, "(111)": 0.899}}, "PBEsol": {"rho_lambda_1e-16_ohm_m2": 8.36, "mean_speed_1e5_m_s": 8.76, "ballistic_conductance_1e15_S_m2": {"(001)": 0.903, "(110)": 0.886, "(111)": 0.898}}, "LAK": {"rho_lambda_1e-16_ohm_m2": 8.38, "mean_speed_1e5_m_s": 9.25, "ballistic_conductance_1e15_S_m2": {"(001)": 0.897, "(110)": 0.885, "(111)": 0.899}}, "HSE06": {"rho_lambda_1e-16_ohm_m2": 8.34, "mean_speed_1e5_m_s": 10.6, "ballistic_conductance_1e15_S_m2": {"(001)": 0.901, "(110)": 0.887, "(111)": 0.905}}, "r²SCAN with spin–orbit coupling": {"rho_lambda_1e-16_ohm_m2": 8.42, "mean_speed_1e5_m_s": 9.14, "ballistic_conductance_1e15_S_m2": {"(001)": 0.892, "(110)": 0.881, "(111)": 0.895}}}, "at_0_K": {"Hall_coefficient_1e-10_m3_C": {"r²SCAN": {"equal_mean_free_paths": 0.588, "equal_relaxation_times": 0.714}}, "largest_change_of_a_component_with_finer_meshes_and_sheets_in_r²SCAN": {"equal_mean_free_paths": {"1e-10_m3_C": 0.0, "percent_of_the_largest_component": 0.1}, "equal_relaxation_times": {"1e-10_m3_C": 0.0, "percent_of_the_largest_component": 0.0}}}, "copper_calculated_likewise": {"Hall_coefficient_at_295_K_1e-10_m3_C": {"with_the_phonons'_scattering": {"r²SCAN": -0.399, "PBEsol": -0.389, "RPBE": -0.477}, "equal_mean_free_paths": {"r²SCAN": -0.357, "PBEsol": -0.358, "LAK": -0.35, "HSE06": -0.375}, "equal_relaxation_times": {"r²SCAN": -0.452, "PBEsol": -0.453, "LAK": -0.444, "HSE06": -0.472}}, "transverse_magnetoresistance_at_100_T_nm_percent": {"r²SCAN": 0.027, "PBEsol": 0.027, "LAK": 0.027, "HSE06": 0.028}}, "structure_in_r²SCAN": {"conventional_cell": {"lengths_A": [5.9951, 5.9951, 5.9951], "angles_deg": [90.0, 90.0, 90.0]}, "primitive_vectors_A": [[0.0, 2.9975, 2.9975], [2.9975, 0.0, 2.9975], [2.9975, 2.9975, 0.0]], "fractional_sites": [["Li", 0.0, 0.0, 0.0], ["Rh", 0.5, 0.5, 0.5], ["Al", 0.25, 0.25, 0.25], ["Al", 0.75, 0.75, 0.75]]}, "notes_on_the_results": {"doubts": ["In HSE06 the program warned of a possible lower state, with a gap or unpaired spins, though true metals can get that warning too. None was searched for."]}, "run_times": ["r²SCAN relaxation of the crystal, with a search for lower electronic states, in our DFT code (4 atoms): 16 s on 32 vCPUs (AMD EPYC).", "r²SCAN Fermi sheets at 295 K, with their orbits in a magnetic field, in our DFT code (4 atoms): 215 s on 16 vCPUs (AMD EPYC).", "r²SCAN Fermi sheets at 0 K, with their orbits in a magnetic field, in our DFT code, 2 runs (4 atoms): 19 to 26 s each on 16 vCPUs (AMD EPYC, AMD EPYC 9755).", "PBEsol Fermi sheets at 295 K, with their orbits in a magnetic field, in our DFT code (4 atoms): 40 s on 16 vCPUs (AMD EPYC).", "LAK Fermi sheets at 295 K, with their orbits in a magnetic field, in our DFT code (4 atoms): 65 s on 16 vCPUs (AMD EPYC 9R45).", "HSE06 Fermi sheets at 295 K, with their orbits in a magnetic field, in our DFT code (4 atoms): 208 s on 16 vCPUs (AMD EPYC 9755).", "r²SCAN with spin–orbit coupling Fermi sheets at 295 K, with their orbits in a magnetic field, in our DFT code (4 atoms): 43 s on 16 vCPUs (AMD EPYC).", "r²SCAN phonons and their Hall coefficient, in our DFT code (4 atoms): 832 s on 32 vCPUs (Intel Xeon).", "PBEsol relaxation of the crystal, with a search for lower electronic states, in our DFT code (4 atoms): 11 s on 32 vCPUs (AMD EPYC).", "PBEsol phonons and their Hall coefficient, in our DFT code (4 atoms): 647 s on 32 vCPUs (AMD EPYC).", "RPBE relaxation of the crystal, with a search for lower electronic states, in our DFT code (4 atoms): 14 s on 32 vCPUs (AMD EPYC).", "RPBE phonons and their Hall coefficient, in our DFT code (4 atoms): 293 s on 32 vCPUs (AMD EPYC)."]}